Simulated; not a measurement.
{"formula": "MgCdTe2", "space_group": "Pmn2_1", "property": "large polarons", "method": {"name": "r²SCAN+rVV10, by Fröhlich's model and Feynman's solution of it, from the band masses, the Born charges and the vibrations at Γ, with the response to a field in r²SCAN", "program": "dft", "known_error": "In our tests on six simple semiconductors and halides, the electrons' coupling lay within 20% of the value that follows from measurements in five (listed by Devreese, arXiv:cond-mat/0004497) and was half of it in CuCl (whose measured phonon we took from memory), and holes, edges of d or f bands and compounds of Pb, Bi or Po weren't tested."}, "notes": ["Spin–orbit coupling is left out. Where an edge is made of the levels of Te, other than s levels, it can change that carrier's mass severalfold, and the other values change with the mass.", "Masses are in electron masses, at the polar phonons' energy from each band edge, and α is the Fröhlich coupling. The model leaves out short-range forces, which can trap a carrier whatever its α.", "The remaining notes are on the crystal's structure and ground state.", "The gap in r²SCAN+rVV10 is typically 20 to 30% too narrow, by our tests.", "With spin–orbit coupling a gap in r²SCAN+rVV10 is usually too narrow, so it needn't be nearer the real one than the gap without."], "structure": {"cell": {"a": 4.587, "b": 7.908, "c": 7.498}, "sites": [["Mg", "2a", 0, 0.0815, 0], ["Cd", "2a", 0, 0.4142, 0.4996], ["Te", "2a", 0, 0.0777, 0.372], ["Te", "2a", 0, 0.4134, 0.8768]], "relaxed_in": "r²SCAN+rVV10", "starting_structure": "a calculated one from the Alexandria database"}, "values": {"electron_frohlich_coupling": 0.476, "electron_polaron_binding_meV": 12, "electron_polaron_mass_m_e": 0.18, "hole_frohlich_coupling": 0.967, "hole_polaron_binding_meV": 25, "hole_polaron_mass_m_e": 0.73, "mean_longitudinal_polar_phonon_meV": 25}, "ground_state": {"method": "r²SCAN+rVV10", "program": "dft", "energy_above_hull_meV_per_atom": 3, "magnetic_order": "none"}, "notes_on_the_results": {"notes": ["ε∞ is 5.99 and ε₀ is 8.55, and 1/ε∞ − 1/ε₀, as a mean over directions, is 0.0500. The longitudinal polar modes that screen most lie between 19 and 34 meV.", "Electrons, at Γ: the conductivity mass is 0.16, and α uses ⟨√m⟩² = 0.16. Summed over the polar modes, α is 0.48, and with a mean phonon of 25 meV the length √(ħ/2mω) is 30.5 Å. The polaron is bound by 12.1 meV, and its mass is 0.18.", "Holes, at Γ: the conductivity mass is 0.57, and α uses ⟨√m⟩² = 0.67. Summed over the polar modes, α is 0.97, and with a mean phonon of 25 meV the length √(ħ/2mω) is 15.0 Å. The polaron is bound by 24.8 meV, and its mass is 0.73. With the band's anisotropy, the coupling adds to the polaron's mass, to first order, as α = 1.38 would in a round band. By direction and band, the masses run from about 0.15 to 1.8 or more, so one mass stands for them only roughly.", "Each band within 0.12 eV of an edge is calculated out to 0.4 Å⁻¹ from it, and interpolated smoothly between the calculated directions. The conductivity mass is from the carriers' mean squared speed in those bands, by Boltzmann's weights. Their kT is set to two fifths of the phonons' energy, so that a parabolic band's current would be carried at that energy.", "For the coupling and the range of masses, a band is taken as a parabola in each direction, which understates α and the polaron's mass where it flattens further out. Where it doesn't reach the phonons' energy, the parabola is fitted where it comes nearest to that, and is rough. In the coupling, a split-off band counts by its Boltzmann factor at 300 K, or is left out if it's over 0.04 eV away and flat in some direction. A polaron's mass is the conductivity mass times the factor that Feynman's whole solution gives for the ellipsoid that best fits its band."]}, "run_times": {"this_property": ["r²SCAN+rVV10 finite-difference Γ-point phonons with their ground state (8 atoms, 54 k-points): 45 s on 16 vCPUs (AMD EPYC).", "r²SCAN DFPT permittivity and Born charges with their ground state (8 atoms, 54 k-points, further k-points of its own for the field's response): 40 s on 16 vCPUs (AMD EPYC).", "r²SCAN+rVV10 single point with band energies (8 atoms, 45 k-points, bands at 56 k-points): 18 s on 4 vCPUs (AMD EPYC).", "Together these used 24 vCPU-minutes."]}}